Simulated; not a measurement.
{"formula": "BaCaSbF7", "space_group": "P2_1/c", "property": "Mössbauer parameters", "of": {"nucleus": "121Sb"}, "method": {"name": "r²SCAN", "program": "dft", "known_error": "In our tests its isomer shifts missed 16 measured ones by 0.5 mm/s on average, and its quadrupole couplings missed 83 measured ones of various elements, three of them Sb's, by 10% in the median."}, "notes": ["The parameters are for atoms at rest. Velocities are for the γ ray of 37.13 keV. The coupling is eQVzz, for the ground level's tabulated quadrupole moment Q of −543 mb (Stone, IAEA, INDC(NDS)-0833, 2021).", "The isomer shift is against InSb, from the density at the nucleus by a straight line that is fitted to the measured shifts of 16 sites. In our tests that line put InSb itself at +0.47 mm/s, and not at zero. How well it ranks similar crystals hasn't been tested.", "Spin–orbit coupling is left out, which can move the gradients at and beside Sb. In our tests it moved some heavy elements' by next to nothing, and Bi's in Bi₂Se₃ by over half.", "The remaining notes are on the crystal's structure and ground state.", "The gap of a halide in r²SCAN is typically 25 to 35% too narrow, by our tests."], "caution": "The crystal's structure or ground state is in some doubt; see the notes after the results.", "structure": {"cell": {"a": 6.312, "b": 10.397, "c": 9.857, "beta": 89.51}, "sites": [["Ba", "4e", 0.2347, 0.1543, 0.0081], ["Ca", "4e", 0.1682, 0.5673, 0.8583], ["Sb", "4e", 0.3039, 0.6196, 0.2177], ["F", "4e", -0.0451, 0.2322, 0.2027], ["F", "4e", 0.0216, 0.5323, 0.6527], ["F", "4e", 0.0702, 0.1174, 0.4768], ["F", "4e", 0.4121, 0.6507, 0.0075], ["F", "4e", 0.3728, 0.0893, 0.2668], ["F", "4e", 0.4173, 0.7026, 0.7299], ["F", "4e", 0.359, 0.5919, 0.4217]], "relaxed_in": "r²SCAN", "starting_structure": "a calculated one from the Materials Project"}, "values": {"sites": {"Sb": {"isomer_shift_mm_per_s": -6.49, "quadrupole_coupling_mm_per_s": 11.6, "Vzz_1e21_V_per_m2": -26.4, "asymmetry": 0.25, "Vzz_axis": "at 25° to its shortest bond (to F)"}}}, "ground_state": {"method": "r²SCAN", "program": "dft", "energy_above_hull_meV_per_atom": 77, "magnetic_order": "none"}, "notes_on_the_results": {"notes": ["By Löwdin's projections, Sb's valence shell holds 1.71 s and 1.52 p electrons, of which the p orbital along the axis of Vzz holds 0.65 electrons, and the two across it 0.43 each on average. These counts move charge from anions to cations, so they compare only between sites with like neighbours, and to about 0.03 electron. In our tests such counts followed large changes of a gradient, but not always those of about 10%. In a few test crystals an s electron was worth about −19 mm/s of shift, and a p electron +1.", "The remaining notes are on the crystal's structure and ground state.", "The crystal's relaxation moved far from the starting structure.", "Started from a learned potential's guess instead, DFT relaxes the crystal into another form, with space group P2_1/c and 15.80 Å³ per atom, which is 6 meV per atom lower.", "Another structure of this formula, one from the Materials Project in space group P2_1/c too but with its atoms arranged differently, lies 6 meV per atom below the crystal."]}, "run_times": {"this_property": ["r²SCAN single point with electric field gradients (40 atoms, 60 k-points): 34 s on 16 vCPUs (Intel Xeon).", "r²SCAN single point (40 atoms, 60 k-points): 62 s on 16 vCPUs (Intel Xeon).", "Together these used 26 vCPU-minutes."]}}